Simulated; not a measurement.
{"formula": "Zn2SiTe4", "space_group": "P-42m", "property": "electric field gradients and quadrupole couplings", "method": {"name": "r²SCAN+rVV10", "program": "dft", "known_error": "In our tests on 74 crystals, 83 quadrupole couplings of various elements lay typically 10% from the measured ones, and within 25% four times in five, though small ones can be far off."}, "notes": ["The gradients are for atoms at rest. Vzz is the tensor's principal value of largest size. A coupling is the size of eQVzz/h, for the isotope's tabulated quadrupole moment Q (Stone, IAEA, INDC(NDS)-0833, 2021).", "Spin–orbit coupling is left out, which can move the gradients at and beside Te. In our tests it moved some heavy elements' by next to nothing, and Bi's in Bi₂Se₃ by over half."], "caution": "Some of these results are doubtful; see the notes after them.", "values": {"sites": {"Zn": {"Vzz_1e21_V_per_m2": 2.01, "asymmetry": 0.6, "Vzz_axis": "along c", "isotope": "67Zn", "quadrupole_coupling_size_MHz": 5.94, "highest_NQR_line_MHz": 1.68}, "Si": {"Vzz_1e21_V_per_m2": -0.69, "asymmetry": 0.0}, "Te": {"Vzz_1e21_V_per_m2": 32.8, "asymmetry": 0.93}}}, "structure": {"cell": {"a": 6.43, "c": 5.267}, "sites": [["Zn", "2e", 0.5, 0, 0], ["Si", "1a", 0, 0, 0], ["Te", "4n", 0.2324, 0.2324, 0.2662]], "relaxed_in": "r²SCAN+rVV10", "starting_structure": "a calculated one from the Alexandria database"}, "ground_state": {"method": "r²SCAN+rVV10", "program": "dft", "energy_above_hull_meV_per_atom": 123, "magnetic_order": "none"}, "notes_on_the_results": {"notes": ["Where the asymmetry is near 1, Vzz's sign and axis say little.", "The remaining notes are on the crystal's structure and ground state.", "In r²SCAN+rVV10, a gap as narrow as this crystal's is often half the real one, or less."]}, "run_times": {"this_property": ["r²SCAN+rVV10 single point with electric field gradients, 2 runs (7 atoms): 12 s (1,782 k-points) and 24 s (864 k-points) on 16 vCPUs."]}}